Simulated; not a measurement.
{"property": "adsorption energy", "adsorbate": "SiMe2(NMe2)2", "adsorbate_name": "bis(dimethylamino)dimethylsilane", "adsorbate_formula": "C6H18N2Si", "surface": "Mo(110), with half a layer of O in threefold hollows (2×1)", "series": ["Adsorption of SiMe2(NMe2)2 on metals with adsorbed O, changing the metal, with its usual cover of O", "Adsorption of SiMe2(NMe2)2 on the metals, nitrides and oxides that meet in selective deposition, changing the surface"], "definition": "The energy of the slab with one adsorbate, less those of the relaxed clean slab and the free adsorbate, so that a negative one means binding. It has no zero-point, thermal or spin–orbit term.", "method": "Plane-wave PAW DFT, with a dipole correction and Gaussian smearing of 0.2 eV, extrapolated to none. r²SCAN+rVV10 relaxed the slabs at a cutoff of 570 eV with a Γ-centred 3×3 mesh. rev-vdW-DF2 and vdW-DF2 each relaxed the lowest structure and its references again, with no search of its own (so a looser form may be lower in it) and with the slab scaled to its own lattice, at 510 eV (570 for vdW-DF2). The free adsorbate is in a box, at Γ with 0.01 eV of smearing, relaxed from a conformer that the learned potential OrbMol chose. The DFT code's cutoffs are the middle of a smooth edge, and its single points have its search for lower electronic states. The slab's runs have no spin.", "slab": "The slab was cut from the bulk crystal, with 4 atomic layers. The lowest 2 are held at the bulk's places. Its cell has 64 Mo and 8 O, and one adsorbate on one side, which is 0.89 per nm².", "search": "The learned potential PET-MAD with D3 and another learned potential proposed poses from 240 starts and 48 further moves. DFT took a few steps in 10 trials, and went on to relax 2. The search was for the whole molecule, and didn't look for its reactions, whose products may lie much lower. Starts were put in contact, so a barrier may lie between the gas and a structure here.", "known_errors": "This sort of face wasn't checked against measurements. On others r²SCAN+rVV10 mostly bound small adsorbates too strongly, with mean errors of 23% for atoms, radicals and CO on bare metals, 31% for other molecules there and 41% on bare conducting compounds. Against the RPA on its own structures, on Cu, Ru, Mo and TiN, r²SCAN+rVV10 bound molecules more strongly by 0.42 eV on average (44%, in 38 cases), and atoms and radicals by 0.45 eV (12%, in 17). rev-vdW-DF2 did so by 21% and 13%. In 70 random cases, two searches that were at least as thorough as this one differed by over 0.05 eV in five (by up to 1.2 eV, or about 50%), and in a sixth only one of them found a minimum with the molecule whole. So a lower structure is missed in a few per cent or more. In 25 cases, 1.3 to 2 times the area moved the energy by 0.02 eV on average (1%), and 0.19 at most. On ten metallic faces two more held layers moved CO's and O's energies by 0.06 eV on average (2%), and by 0.13 at most.", "notes": ["The pattern of O is borrowed from W(110)."], "adsorption_energy_eV": {"r²SCAN+rVV10": -1.19, "rev-vdW-DF2": -0.9, "vdW-DF2": -0.7}, "agreement": "The 3 functionals agree on the sign. They span 0.49 eV, or 41% of r²SCAN+rVV10's value.", "log10_of_the_desorption_rate_per_s": {"about": "Only an estimate, which takes the binding energy for the barrier. Its prefactor of 1e16 per second is assumed, and could be off by two or three powers of ten. Each 0.1 eV of error in the energy is about another, and r²SCAN+rVV10 mostly binds too strongly, so the true rate is probably higher, and may lie outside the range. A reaction may come first.", "150 °C": {"r²SCAN+rVV10": 2, "range_over_the_functionals": [2, 8]}, "300 °C": {"r²SCAN+rVV10": 6, "range_over_the_functionals": [6, 10]}}, "in_r²SCAN+rVV10": {"geometry": {"about": "A bond here is a distance within 0.4 Å of the sum of two covalent radii, or 0.3 Å with H.", "binding": "2 of its N are each bonded to 1 Mo of the surface; its Si is bonded to 1 O of the surface.", "bonds_to_the_surface": {"adsorbate N (which had bonds to 2 C and 1 Si) to surface Mo (which had 1 O among its neighbours)": {"ang": [2.35], "bond_index_ICOBI": [0.36]}, "adsorbate Si (which had bonds to 2 C and 2 N) to surface O (which had bonds to 3 Mo)": {"ang": [1.91], "bond_index_ICOBI": [0.4]}, "adsorbate N (which had bonds to 2 C and 1 Si) to surface Mo (which had 2 O among its neighbours)": {"ang": [2.4], "bond_index_ICOBI": [0.33]}}, "height_of_its_lowest_N_over_the_outermost_O_ang": 1.32, "its_most_changed_bonds_free_and_adsorbed_ang": {"Si–N": [[1.724, 1.932], [1.724, 1.918]], "C–N": [[1.445, 1.487], [1.445, 1.475], [1.448, 1.477], [1.448, 1.477]], "Si–C": [[1.871, 1.905], [1.871, 1.882]]}, "largest_move_in_the_slab_but_for_H_ang": {"Mo": 0.24}, "shortest_distance_to_its_periodic_images_ang": 3.59}, "parts_of_the_energy_eV": {"straining_the_slab": 0.5, "straining_the_adsorbate": 2.28, "between_its_periodic_images_without_the_slab": -0.01, "joining_the_two_in_those_shapes": -3.96}, "rVV10's_term_within_the_whole_eV": -1.04, "bader_charges_e": {"net_on_the_adsorbate's_atoms": 0.3, "at_its_closest_bonds_before_and_after": {"surface Mo (which had 1 O among its neighbours)": [0.37, 0.52], "adsorbate Si (which had bonds to 2 C and 2 N)": [3.09, 3.03], "surface O (which had bonds to 3 Mo)": [-1.09, -1.3], "adsorbate N (which had bonds to 2 C and 1 Si)": [-1.53, -1.34]}}, "dipole_of_the_free_adsorbate_debye": 0.06, "work_function_clean_and_covered_eV": [5.17, 3.97], "d_band_centre_of_the_clean_site_from_the_fermi_level_eV": {"Mo": -0.37}, "other_relaxed_structures": [{"binding": "Its N is near enough to the surface's Mo for a long or partial bond.", "closest_bonds": ["adsorbate N (which had bonds to 2 C and 1 Si) to surface Mo (which had 1 O among its neighbours), 2.73 Å"], "energy_from_the_same_zero_eV": -1.0}], "structure": {"about": "In Å, from the slab's nearest atom, with z along the outward normal.", "cell_ang": [[10.891, 0.0, 0.0], [-3.63, 10.268, 0.0], [0.0, 0.0, 29.0]], "adsorbate": ["Si 0.14 -0.67 1.78", "C -0.17 0.98 2.63", "H -1.01 0.89 3.32", "H 0.68 1.25 3.25", "H -0.38 1.81 1.95", "C 0.34 -1.76 3.34", "H 1.14 -1.34 3.95", "H 0.56 -2.81 3.18", "H -0.57 -1.70 3.94", "C 2.65 0.49 1.62", "N 1.98 -0.77 1.23", "C 2.80 -1.86 1.79", "H 3.69 0.49 1.27", "H 2.13 1.36 1.22", "H 2.68 0.59 2.71", "H 3.80 -1.83 1.35", "H 2.34 -2.83 1.59", "H 2.92 -1.75 2.87", "C -2.63 -0.61 1.80", "N -1.54 -1.43 1.21", "C -1.79 -2.81 1.66", "H -2.59 -0.66 2.90", "H -3.60 -1.00 1.49", "H -2.55 0.43 1.50", "H -1.00 -3.49 1.34", "H -2.75 -3.16 1.28", "H -1.86 -2.87 2.75"], "nearest_atoms_of_the_slab": ["O 0.00 0.00 0.00", "O -0.94 2.49 -0.15", "O 5.42 -0.11 -0.13", "O 0.80 -2.71 -0.12", "Mo -1.51 -1.03 -1.10", "O -4.61 -2.68 -0.12", "Mo 1.46 -0.98 -1.11", "O 4.53 2.48 -0.13", "Mo -3.18 -3.62 -1.27", "O -3.68 -5.25 -0.13", "Mo -0.57 -3.52 -1.36", "Mo 3.08 1.68 -1.33", "Mo -4.05 -1.06 -1.26", "Mo 4.00 -0.94 -1.33", "Mo 2.26 -3.59 -1.26", "Mo 0.48 1.56 -1.28", "O 1.77 -5.22 -0.12", "Mo -2.37 1.63 -1.34", "Mo 4.88 -3.50 -1.32", "Mo 5.94 1.52 -1.26", "Mo 2.16 4.20 -1.32"]}}, "as_the_other_functionals_relaxed_it": {"rev-vdW-DF2": {"lattice_longer_by_percent": 0.1, "bond_from_its_N_to_Mo_ang": 2.37}, "vdW-DF2": {"lattice_longer_by_percent": 2.7, "binding": "No atom of it is within bonding distance of the surface, and it has no ordinary hydrogen bond.", "distance_from_its_H_to_Mo_ang": 2.79}}, "orbital_levels_from_the_vacuum_eV": {"about": "An empty level within 1.2 eV of the vacuum is left out.", "r²SCAN+rVV10": {"free_adsorbate": {"highest_filled": -4.92}}}, "runs_below": "They are those on the slab with its adsorbate, and any that ran out of memory. The references' had like inputs, and are left out with their warnings. The first steps were stopped after six on purpose, which the DFT code can call a failure.", "run_times": ["relaxations with a learned potential, and not DFT (99 atoms): 41 s on one shared H100.", "search for poses with the learned potential PET-MAD-S 1.6.0 and D3 (99 atoms): 1,513 s on 16 vCPUs (AMD EPYC).", "r²SCAN+rVV10 first steps from several poses in the DFT code, 3 runs (99 atoms): 883 to 1,694 s each on 8 vCPUs (AMD EPYC).", "r²SCAN+rVV10 relaxation, 2 runs (99 atoms): 532 to 949 s each on 8 vCPUs (AMD EPYC, Intel Xeon).", "r²SCAN+rVV10 single point, 2 runs (99 atoms): 180 to 324 s each on 16 vCPUs (AMD EPYC).", "run in the DFT code that needed more memory, 2 runs: 99 to 353 s each on 8 vCPUs (AMD EPYC).", "rev-vdW-DF2 relaxation (99 atoms): 528 s on 8 vCPUs (AMD EPYC).", "rev-vdW-DF2 single point (99 atoms): 60 s on 16 vCPUs (AMD EPYC).", "vdW-DF2 relaxation (99 atoms): 844 s on 16 vCPUs (AMD EPYC).", "vdW-DF2 single point (99 atoms): 68 s on 16 vCPUs (AMD EPYC)."]}